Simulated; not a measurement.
{"material": "amorphous Al₂SiO₅", "defect": "interstitial F", "method": "These results are calculated by density functional theory, in the hybrid HSE06 unless a key names another functional. The film is modelled by 6 periodic cells, with no surface, which were chosen from 8 for a low energy, a wide gap and few dangling bonds. First the learned potential PET-MAD-S 1.6 quenched them from the melt at about 70 K/ps, with springs to keep hot anions from pairing. r²SCAN then aged each by keeping whichever of over 100 local disturbances lowered it, and r²SCAN+rVV10 relaxed it to zero stress. Plain r²SCAN then relaxed its atoms once more. Each site is a random hollow of a cell. The film only relaxes about the defect, and isn't melted or annealed with it, so an impurity that was there during growth may be bonded otherwise. The search can move the defect by a bond or more, and to another place at each charge. Our plane-wave PAW DFT code relaxed each charge at fixed volume and spin, first in r²SCAN (500 eV) from distorted starts and from the neighbouring charges' structures, and then in HSE06 (450 eV) from the best of those, at the k-point (¼, ¼, ¼), with Γ too for the band edges. Spin–orbit coupling and zero-point motion are left out. Charged cells have Kumagai and Oba's correction, and vertical levels that of Gake et al., both in our own code, with the film's dielectric constants from perturbation theory in r²SCAN, at Γ in one to three of its cells.", "known_error": "In our tests, mostly on vacancies, H and main-group guests in oxides and nitrides, a site's thermodynamic level in HSE06 moved by 0.05 eV in VASP at the same structures (root mean square), by 0.2 in a cell four times as large, and by 0.2 with 60% more starts, which moved a mean of six sites by 0.1. Most hardly moved, and a few by 1 eV or more. Those starts moved HSE06's vertical levels by 0.4 eV, and formation energies in both HSE06 and r²SCAN by 0.2, apart from two sites in Si₃N₄. Where we compared them, HSE06's gaps of such cells lay from about 1.5 eV under measured ones (SiO₂ and AlN) to about 1 over (Nb₂O₅), so whether a level near an edge is in a real film's gap isn't settled.", "check_against_measurements": "In HSE06, eleven vertical levels in amorphous oxides were 0.9 eV from measured absorption, photoemission and detrapping energies (root mean square), which misses our bar of 0.6, though an absorption also has the attraction that these leave out. The error in a change was 1.2 eV, against 2.1 for predicting none. HSE06's thermodynamic levels in two silicate glasses failed against redox potentials in melts: under 80% of pairs were in order, and changes were worse than predicting none. A melt compensates each charge and these cells don't, and the errors follow the defect's charge, by about 1 eV for each unit.", "warnings": ["Some of these results are doubtful; see the notes after them."], "definitions": "A level is the Fermi level at which two relaxed charges are equal in energy, whatever barrier lies between them. A vertical level keeps the atoms of its first charge, and has no attraction between electron and hole. Each method's edges are its own highest filled and lowest empty levels of the same cell with nothing added. They can be tail states, and they and the film's own traps can lie on the miscoordinated atoms that a fast quench leaves. U is the level at which a charge gains an electron less that at which it loses one. It is given only at sites where every carrier is on or beside the defect, so its mean needn't be the difference of the mean levels. A carrier counts as spread if under about half of it lies in a sphere of 15 atoms' volume. So small a cell can't hold a shallow, hydrogen-like state. A state with no unpaired electron is spin-restricted. Each method has its own state of each charge, which is the lowest that it found, except that one with a spread carrier has to be 0.7 eV lower to count, and one with a carrier trapped elsewhere 0.5 eV. Charges that weren't tried can be lower, as the film itself can trap further carriers. A bond is any contact within 0.45 Å of the covalent radii's sum that no third atom bridges at over 80°. Formation energies have the Fermi level at the method's own valence edge, and exchange atoms with F₂ molecules. They leave out what the glass itself gained, where undoing the defect shows a gain. An atom's spin or share is that in its Voronoi cell.", "charges_tried": ["0", "−1"], "site": "3 of 6", "place_angstrom": [1.86, 10.7, 11.32], "the_host_cells_atoms_by_number_of_bonds_in_r2scan": {"Al": {"4": 16, "5": 12}, "O": {"2": 29, "3": 41}, "Si": {"4": 13, "5": 1}}, "structure_before_relaxing_made_from_the_r2scan_host": {"lattice_angstrom": [[10.836, -0.052, -0.068], [-0.042, 11.033, 0.379], [-0.039, 0.373, 11.604]], "positions_angstrom": {"Al1": [4.49, 10.91, 2.69], "Al2": [7.6, 1.71, 7.31], "Al3": [3.92, 1.87, 10.89], "Al4": [9.33, 0.58, 4.63], "Al5": [1.07, 10.72, 7.01], "Al6": [8.08, 1.33, 10.91], "Al7": [3.64, 9.95, 5.71], "Al8": [3.08, 2.95, 3.03], "Al9": [7.51, 7.66, 7.08], "Al10": [2.18, 7.51, 7.16], "Al11": [1.83, 11.22, 3.83], "Al12": [6.96, 8.62, 1.97], "Al13": [2.19, 4.21, 10.55], "Al14": [5.76, 9.87, 7.3], "Al15": [10.49, 7.97, 8.12], "Al16": [3.35, 7.99, 3.95], "Al17": [9.15, 9.67, 6.65], "Al18": [6.52, 4.99, 7.15], "Al19": [3.69, 4.76, 7.68], "Al20": [0.63, 6.58, 3.05], "Al21": [6.01, 3.89, 3.07], "Al22": [1.27, 1.67, 9.15], "Al23": [0.73, 4.82, 7.98], "Al24": [4.48, 9.98, 11.96], "Al25": [3.67, 1.08, 7.48], "Al26": [9.79, 9.84, 0.86], "Al27": [8.98, 8.54, 3.68], "Al28": [6.01, 0.95, 4.86], "O29": [10.24, 7.44, 3.68], "O30": [5.06, 4.54, 6.18], "O31": [5.78, 8.12, 7.89], "O32": [2.93, 9.26, 12.14], "O33": [4.68, 3.32, 11.36], "O34": [6.28, 11.39, 8.22], "O35": [3.66, 9.77, 3.82], "O36": [6.63, 1.58, 10.04], "O37": [5.32, 7.27, 10.34], "O38": [10.09, 2.98, 1.81], "O39": [1.07, 9.0, 7.48], "O40": [0.77, 4.08, 6.37], "O41": [5.44, 10.29, 5.57], "O42": [0.46, 4.22, 11.29], "O43": [1.55, 10.29, 2.42], "O44": [3.02, 5.22, 11.67], "O45": [6.98, 7.52, 0.69], "O46": [7.69, 6.14, 8.09], "O47": [8.68, 1.22, 3.03], "O48": [7.25, 7.9, 3.64], "O49": [4.18, 0.28, 0.52], "O50": [7.74, 1.16, 5.55], "O51": [2.31, 2.41, 10.42], "O52": [10.23, 0.45, 0.96], "O53": [0.27, 0.42, 9.72], "O54": [9.72, 9.72, 8.47], "O55": [9.01, 9.88, 4.8], "O56": [10.26, 11.16, 6.45], "O57": [3.3, 7.43, 8.5], "O58": [2.97, 8.24, 5.68], "O59": [4.37, 3.88, 2.26], "O60": [5.69, 5.25, 0.71], "O61": [5.45, 10.11, 10.52], "O62": [1.9, 0.93, 7.68], "O63": [3.3, 1.22, 3.03], "O64": [0.28, 3.15, 8.94], "O65": [5.45, 9.47, 1.87], "O66": [0.24, 5.54, 1.71], "O67": [1.48, 5.52, 4.14], "O68": [8.82, 10.72, 10.93], "O69": [1.76, 3.27, 1.99], "O70": [2.75, 5.69, 6.45], "O71": [9.67, 4.9, 9.25], "O72": [4.7, 1.49, 6.03], "O73": [7.65, 5.92, 10.69], "O74": [6.75, 6.55, 5.87], "O75": [0.23, 9.13, 12.43], "O76": [4.26, 1.16, 9.24], "O77": [7.45, 0.59, 0.84], "O78": [3.0, 3.52, 4.79], "O79": [11.04, 1.0, 3.51], "O80": [6.07, 0.63, 3.05], "O81": [3.57, 3.02, 7.27], "O82": [3.94, 10.32, 7.51], "O83": [6.73, 5.32, 3.59], "O84": [9.31, 7.89, 6.76], "O85": [5.51, 2.81, 4.39], "O86": [8.62, 9.25, 2.06], "O87": [2.08, 10.88, 5.56], "O88": [7.45, 9.45, 6.97], "O89": [6.99, 2.94, 2.04], "O90": [8.87, 1.14, 8.38], "O91": [9.55, 7.43, 9.52], "O92": [2.03, 7.73, 2.71], "O93": [0.68, 6.58, 7.8], "O94": [9.08, 2.73, 10.78], "O95": [2.31, 4.74, 8.9], "O96": [7.19, 3.38, 7.35], "O97": [5.13, 5.57, 8.38], "O98": [4.78, 7.05, 3.93], "Si99": [5.76, 0.45, 9.37], "Si100": [4.46, 3.11, 5.73], "Si101": [4.83, 7.16, 8.81], "Si102": [6.31, 6.68, 4.28], "Si103": [10.15, 1.42, 2.19], "Si104": [8.62, 6.16, 9.44], "Si105": [10.14, 3.61, 10.1], "Si106": [9.62, 10.96, 9.47], "Si107": [6.41, 6.71, 11.4], "Si108": [1.71, 8.96, 1.54], "Si109": [1.9, 4.72, 5.42], "Si110": [0.46, 4.01, 1.42], "Si111": [4.44, 4.26, 0.63], "Si112": [7.24, 1.39, 2.17], "F113": [1.86, 10.7, 11.32]}}, "gap_in_hse06_ev": 5.9, "gap_in_r2scan_ev": 4.75, "levels": [{"charges": "0/−1", "above_valence_edge_in_hse06_ev": 1.0, "below_conduction_edge_in_hse06_ev": 4.9, "above_valence_edge_in_r2scan_ev": 0.25, "notes_on_hse06": ["Here a carrier lies mainly on the film's atoms beyond the defect's first neighbours at charge 0, in a trap that the film has anyway or that the defect made."]}], "states_in_hse06": [{"charge": "0", "unpaired_electrons": 1, "carriers": "some trapped elsewhere in the film", "lowest_of_the_charges_tried_at_fermi_levels": "below 1.00 eV", "formation_energy_in_hse06_ev": -1.23, "formation_energy_in_r2scan_ev": -1.55, "bonds_of_the_added_F": "Al at 1.72, Al at 1.97 Å", "atoms_with_most_spin": [{"atom": "O82", "spin": 0.55, "from_the_added_atom_angstrom": 3.6, "bonds": "Al at 1.88, Al at 1.93, Al at 2.02 Å"}, {"atom": "O41", "spin": 0.45, "from_the_added_atom_angstrom": 5.6, "bonds": "Al at 1.83, Al at 1.84, Al at 1.92 Å"}], "unpaired_electrons_tried_in_either_method": [1], "starts": {"HSE06": 2, "r²SCAN": 21}, "largest_force_ev_per_angstrom": 0.014, "relaxed_positions_of_atoms_that_moved_over_0.15_angstrom": {"Al3": [3.69, 1.7, 10.86], "Al12": [6.81, 8.59, 2.09], "Al13": [2.03, 4.21, 10.41], "Al22": [1.54, 1.0, 9.42], "Al23": [0.8, 4.83, 7.78], "Al25": [3.69, 1.29, 7.45], "Al28": [6.07, 1.11, 4.88], "O32": [3.01, 9.16, 12.34], "O33": [4.62, 3.07, 11.3], "O36": [6.85, 1.65, 9.93], "O37": [4.93, 7.42, 10.41], "O40": [0.86, 4.04, 6.22], "O41": [5.34, 10.41, 5.71], "O44": [3.05, 5.08, 11.5], "O45": [6.2, 7.37, 1.11], "O49": [4.09, 0.32, 0.64], "O51": [2.13, 2.42, 10.3], "O52": [10.18, 0.29, 1.06], "O53": [0.21, 0.03, 9.59], "O54": [9.48, 9.48, 8.46], "O57": [3.28, 7.54, 8.35], "O59": [4.45, 3.9, 2.09], "O60": [5.79, 4.99, 0.18], "O61": [5.41, 10.32, 10.6], "O64": [-0.2, 3.92, 8.85], "O65": [5.49, 9.67, 1.93], "O71": [8.72, 4.82, 10.35], "O72": [4.84, 1.61, 6.09], "O73": [7.49, 7.06, 10.62], "O76": [4.41, 1.4, 9.11], "O78": [3.12, 3.6, 4.66], "O81": [3.45, 3.08, 7.11], "O82": [4.03, 10.39, 7.39], "O86": [8.53, 9.05, 1.98], "O88": [7.42, 9.34, 6.75], "O90": [8.93, 1.0, 8.29], "O91": [9.86, 7.02, 9.45], "O93": [0.7, 6.56, 7.54], "O94": [9.48, 2.37, 10.7], "Si99": [5.82, 0.59, 9.38], "Si104": [8.5, 6.26, 9.66], "Si105": [9.93, 3.78, 10.21], "Si106": [9.52, 10.77, 9.42], "Si107": [6.1, 6.89, 11.39], "Si111": [4.48, 4.1, 0.4], "F113": [2.69, 11.11, 10.65]}}, {"charge": "−1", "unpaired_electrons": 0, "lowest_of_the_charges_tried_at_fermi_levels": "above 1.00 eV", "formation_energy_in_hse06_ev": -0.23, "formation_energy_in_r2scan_ev": -1.3, "correction_included_in_hse06_ev": 0.19, "bonds_of_the_added_F": "Al at 1.73, Al at 1.98 Å", "unpaired_electrons_tried_in_either_method": [0], "starts": {"HSE06": 1, "r²SCAN": 12}, "largest_force_ev_per_angstrom": 0.033, "relaxed_positions_of_atoms_that_moved_over_0.15_angstrom": {"Al3": [3.69, 1.7, 10.85], "Al8": [3.16, 3.02, 2.91], "Al12": [6.8, 8.59, 2.1], "Al13": [2.04, 4.21, 10.41], "Al15": [10.47, 7.84, 8.01], "Al22": [1.53, 1.01, 9.43], "Al23": [0.8, 4.83, 7.77], "O32": [3.0, 9.15, 12.33], "O33": [4.62, 3.07, 11.31], "O36": [6.83, 1.64, 9.93], "O37": [4.95, 7.43, 10.37], "O40": [0.86, 4.03, 6.2], "O44": [3.07, 5.1, 11.47], "O45": [6.2, 7.38, 1.08], "O51": [2.12, 2.43, 10.33], "O52": [10.16, 0.29, 1.04], "O53": [0.18, 0.09, 9.67], "O54": [9.54, 9.48, 8.49], "O59": [4.47, 3.91, 2.08], "O60": [5.8, 5.0, 0.16], "O61": [5.42, 10.33, 10.62], "O64": [-0.22, 3.94, 8.84], "O65": [5.46, 9.65, 1.95], "O71": [8.71, 4.83, 10.35], "O73": [7.52, 7.08, 10.62], "O76": [4.38, 1.4, 9.12], "O78": [3.11, 3.59, 4.65], "O81": [3.47, 3.02, 7.1], "O86": [8.51, 9.06, 1.99], "O90": [8.91, 0.98, 8.29], "O91": [9.87, 7.0, 9.43], "O93": [0.69, 6.56, 7.5], "O94": [9.47, 2.38, 10.69], "Si104": [8.5, 6.26, 9.65], "Si105": [9.92, 3.8, 10.2], "Si106": [9.52, 10.77, 9.44], "Si107": [6.11, 6.91, 11.37], "Si111": [4.49, 4.11, 0.39], "F113": [2.67, 11.11, 10.66]}}], "notes_on_the_results": {"warnings": ["HSE06 often shares a hole between two O in silica, as at five of our six sites of Al there, where spin resonance finds it on one."]}}